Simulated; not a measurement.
{"formula": "Zn2PdF8", "space_group": "C2/m", "property": "point defect", "of": {"defect": "Pd vacancy"}, "method": {"name": "r²SCAN supercell at one k-point, searched from several starting structures in PBEsol, corrected for its size, and set against HSE06's band edges", "program": "VASP 6.6.1, with our DFT code for the band edges and the permittivity, and pydefect 0.10.1 for the correction"}, "notes": ["Charges from +2 to −4 were calculated, in a supercell of 88 atoms whose images lie 10.8 Å apart. There, at one mean-value k-point, away from Γ, VASP relaxed 43 defect structures with PBEsol, and then, with r²SCAN, the best at each charge that the defect held. A relaxation stops, often at its first step in the second functional, once it is predicted to gain under 4 meV more in the first or 8 meV in the second, and that gain is counted. One that runs out of steps may have up to 50 meV left. The size correction (after Kumagai and Oba) uses a static permittivity of 5.8 to 12.1 by axis.", "Only the nearest neighbours are listed, so longer bonds may be left out.", "The remaining notes are on the crystal's structure and ground state.", "In our tests on compounds of Rh, Ir, Pd, Pt or Au with oxygen or a halogen, the gap in r²SCAN was typically 30 to 50% narrower than HSE06's, which may itself be too wide."], "caution": "Some of these results are doubtful; see the notes after them.", "values": {"stable_charges": null, "transition_levels": null, "formation_energy_with_fermi_level_at_valence_band_top_eV": null, "formation_energy_with_fermi_level_in_mid_gap_eV": null}, "structure": {"cell": {"a": 9.19, "b": 6.773, "c": 4.188, "beta": 91.94}, "sites": [["Zn", "4i", 0.3791, 0, 0.2353], ["Pd", "2a", 0, 0, 0], ["F", "4i", 0.1687, 0, 0.2823], ["F", "4i", 0.4025, 0, 0.7369], ["F", "8j", 0.103, 0.2026, 0.7774]], "relaxed_in": "r²SCAN", "starting_structure": "a calculated one from the Alexandria database"}, "ground_state": {"method": "r²SCAN", "program": "our DFT code", "energy_above_hull_meV_per_atom": 58, "magnetic_order": "none"}, "notes_on_the_results": {"notes": ["The band edges are HSE06's, by our DFT code, 3.7 eV apart. Aligned by the mean electrostatic potential, HSE06's valence-band top lies 1.30 eV below r²SCAN's, and its conduction-band bottom 0.45 eV above r²SCAN's, whose gap is 1.97 eV with the supercell's settings. Unless it is said below, a deep level stays put while those edges move, so its depth changes by that edge's shift.", "The defect's levels aren't settled, since at a charge of 0, −1 and −2 a run didn't finish or didn't settle.", "The study goes on without counting those runs of the defect, so none of the numbers below is settled. That leaves no calculated state at a charge of −1 and −2, though one there may be stable. It may lie far lower, so any formation energy below may be far too high, and any charge beyond those that were calculated is a guess. As the Fermi level rises through the gap, the defect's charge goes from 0 to −3. (0/−3) isn't settled: at a charge of −1, a state that holds its hole may be missing. The charge of 0 may not be stable at all, since the state at a charge of −2 may lie lower.", "At a charge of −3, with one unpaired electron and 84% of the atoms' spin on four F, one Zn atom nearby moves 1.7 Å towards the site, and then has 4 F at 1.80 to 1.96 Å, while one other Zn atom moves 1.6 Å towards the site. At a charge of 0, one F atom nearby moves 1.4 Å, and then has 2 F at 1.69 to 1.77 Å, while 5 other F atoms move 0.8 to 1.4 Å, and 4 atoms have between them formed 2 F–F bonds of 1.69 Å.", "Formation energy, not settled: 6.60 eV with the Fermi level in mid-gap (6.60 eV at the valence-band top and 1.04 eV at the conduction-band bottom), under the conditions of growth that favour the defect most, with a chemical potential, counted from the element at 0 K, of −3.08 eV for Pd, in equilibrium with F₂ gas at 1000 K and 1 bar, solid ZnF₂ from the Materials Project and solid ZnPdF₆ from the Materials Project. Under the conditions that favour it least, it costs 1.67 eV more. These energies put the crystal 58 meV per atom above its competing phases of other formulas, so it is taken as level with them, which narrows the chemical potentials' range or fixes them.", "At a charge of 0 and −2 at least one starting structure didn't settle, or rearranged the whole cell, and is left out. At a charge of −2 or above, the vacancy's holes can bond the anions around it in many ways. So further starting structures brought those anions together, or moved one towards the empty site. The most promising new structures, if any, were also relaxed in r²SCAN, and count where it finds them clearly lower. A still lower one isn't ruled out. Not every starting structure settled in the search for a distortion that traps a hole at a charge of −4, so a lower state at a charge of −3 may have been missed.", "These further numbers aren't settled. By r²SCAN's own states, at +2, 0, −3 and −4, (0/−3) lies 1.85 eV below the conduction-band bottom. At a charge of −3 the search for a trapped hole found one that is bound by 3.43 eV, but its level reached the gap's other edge, where this method can't follow it. The distortion that traps the hole costs 0.26 eV, so that its light would peak at 0.03 eV."], "on_the_method": {"known_error": "This sort of defect wasn't checked systematically, but donors' levels deeper than 0.1 eV were 0.4 eV from measured ones on average, and anion vacancies' 0.6 eV; formation energies were 0.5 eV off for Schottky and Frenkel pairs, nearly all in halides, and a like calculation of neutral oxygen vacancies was 0.8 eV off."}}, "run_times": {"this_property": ["Our DFT code, r²SCAN single point (11 atoms, 80 k-points): 10 s on 4 vCPUs (Intel Xeon).", "Our DFT code, HSE06 single point with band energies (11 atoms, 80 k-points, bands at 5 k-points): 2.1 min on 16 vCPUs (Intel Xeon).", "Our DFT code, r²SCAN single point with band energies (11 atoms, 147 k-points, bands at 4 k-points): 9 s on 4 vCPUs (Intel Xeon).", "Our DFT code, r²SCAN DFPT Γ-point phonons, permittivity and Born charges with their ground state (11 atoms, 120 k-points, further k-points of its own for the field's response): 27 s on 16 vCPUs (Intel Xeon).", "pydefect, finite-size charge corrections, 40 runs: 2 to 4 s each on 4 vCPUs, summing to 95 s.", "Its runs, timed or not, include those on the perfect crystal, and any on an element, but not those behind its hull of competing phases."]}}